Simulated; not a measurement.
{"formula": "SrY3Pt8", "space_group": "P3m1", "property": "plasma frequency and Fermi velocity", "method": {"name": "r²SCAN", "program": "The DFT code and BoltzTraP2 26.3.1", "known_error": "In our tests on 28 metals, its plasma frequencies missed the measured ones by 13% in the median and were mostly too high, most of all in the magnets Fe and FeSn, at 1.7 and 2.6 times the measured."}, "notes": ["BoltzTraP2 interpolated the bands from 119 irreducible k-points. The sums over the Fermi surface are at 300 K, without spin–orbit coupling. The plasma frequency is Drude's, unscreened. All electrons are taken to have one mean free path λ, which isn't calculated. Correlations that make electrons heavier are left out."], "values": {"plasma_frequency_eV": 2.85, "rms_fermi_velocity_1e5_m_per_s": 3.32, "resistivity_times_mean_free_path_1e-16_ohm_m2": 21.7, "lowest_plasma_frequency_eV": 2.74, "highest_plasma_frequency_eV": 3.06, "resistivity_times_mean_free_path_along_best_axis_1e-16_ohm_m2": 19.1, "resistivity_times_mean_free_path_along_worst_axis_1e-16_ohm_m2": 23.2}, "structure": {"cell": {"a": 5.449, "c": 8.888}, "sites": [["Sr", "1a", 0, 0, 0], ["Y", "1a", 0, 0, 0.37], ["Y", "1b", "1/3", "2/3", 0.5024], ["Y", "1b", "1/3", "2/3", 0.8706], ["Pt", "1c", "2/3", "1/3", 0.4358], ["Pt", "1c", "2/3", "1/3", 0.9361], ["Pt", "3d", 0.4976, 0.5024, 0.1911], ["Pt", "3d", 0.8351, 0.1649, 0.6817]], "relaxed_in": "r²SCAN", "starting_structure": "a calculated one from the Alexandria database"}, "ground_state": {"method": "r²SCAN", "program": "dft", "energy_above_hull_meV_per_atom": 110, "magnetic_order": "none"}, "notes_on_the_results": {"notes": ["The plasma frequency is 2.74 eV in the ab plane and 3.06 along c, with a root mean square of 2.85. On their own k-mesh, these sums have 0.54 states per eV and atom at the Fermi level.", "The resistivity times λ is 23.2 × 10⁻¹⁶ Ω m² in the ab plane and 19.1 along c, with a harmonic mean of 21.7."]}, "run_times": {"this_property": ["r²SCAN single point with band energies, 3 runs (12 atoms, 243 k-points): from 8 s (bands at 54 k-points) to 29 s (bands at 320 k-points) on 16 vCPUs (AMD EPYC), summing to 58 s.", "BoltzTraP2, band interpolation and Boltzmann transport, 2 runs (12 atoms, 9 bands): 4 s (54 irreducible k-points) and 4 s (119 irreducible k-points) on 4 vCPUs (AMD EPYC).", "Together these used 16 vCPU-minutes."]}}